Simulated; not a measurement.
{"formula": "VNi9Si2", "space_group": "P4/mmm", "property": "relaxed structure and formation energy", "method": {"name": "r²SCAN", "program": "dft", "known_error": "On magnetic metals in our tests, it missed measured formation enthalpies by 0.08 eV per atom and volumes by 2% on average. Its competing phases and elements may have used any of our builds. Put on one zero, their energies agreed within 0.13 meV per atom in nine of ten, but about one magnetic run in fifty ended in another state."}, "notes": ["A learned potential took the relaxation's first steps, and DFT finished it. No distortion of lower symmetry was looked for, except any that an order of spins or orbitals brings, so the crystal may be unstable against one.", "The hull is built from a list of measured and predicted phases of these elements, in the same method. Most of those were relaxed by a learned potential and then loosely by DFT, which in a few left the potential's cell as it was.", "In our tests the cohesive energies of 22 transition metals missed by 0.4 eV per atom on average, and a compound carries its elements' errors in proportion.", "The states at the Fermi level are averaged over about 0.1 eV.", "A label such as Ni1 counts that element's sites, in the structure's order.", "The formation energy is relative to bcc V, ferromagnetic fcc Ni and diamond Si.", "Our list of phases has no other structure of this formula, so none was compared."], "caution": "Some of these results are doubtful; see the notes after them.", "structure": {"cell": {"a": 3.485, "c": 10.432}, "sites": [["V", "1a", 0, 0, 0], ["Ni", "1c", 0.5, 0.5, 0], ["Ni", "2e", 0, 0.5, 0.5], ["Ni", "2h", 0.5, 0.5, 0.3344], ["Ni", "4i", 0, 0.5, 0.1682], ["Si", "2g", 0, 0, 0.3366]], "relaxed_in": "r²SCAN", "before_relaxation": {"source": "a calculated one from the Alexandria database", "space_group": "P4/mmm", "cell": {"a": 3.524, "c": 10.555}, "sites": [["V", "1a", 0, 0, 0], ["Ni", "1c", 0.5, 0.5, 0], ["Ni", "2e", 0, 0.5, 0.5], ["Ni", "2h", 0.5, 0.5, 0.3339], ["Ni", "4i", 0, 0.5, 0.1676], ["Si", "2g", 0, 0, 0.3374]]}}, "values": {"formation_energy_eV_per_atom": -0.357, "energy_above_hull_meV_per_atom": 8, "cohesive_energy_eV_per_atom": 5.01, "band_gap_eV": 0.0, "states_at_fermi_level_per_eV_per_atom": 0.39, "unenhanced_sommerfeld_coefficient_mJ_per_K2_per_mol_of_atoms": 0.92, "density_g_per_cm3": 8.33, "volume_Å3_per_atom": 10.56, "magnetic_order": "ferromagnetic", "kind_of_order_is_decided_in_this_method": false, "net_moment_μB_per_formula_unit": 0.2, "dimensions_of_bonding": 3, "is_polar": false, "nearest_neighbours_Å": {"Ni–Si": 2.44, "Ni–Ni": 2.45, "V–Ni": 2.46}, "neighbours": {"V": "12 Ni (4 at 2.46 and 8 at 2.47 Å) [cuboctahedron]", "Ni1": "4 V at 2.46 Å and 8 Ni at 2.47 Å [cuboctahedron]", "Ni2": "4 Si at 2.44 Å and 8 Ni (4 at 2.45 and 4 at 2.46 Å) [cuboctahedron]", "Ni3": "8 Ni (4 at 2.45 and 4 at 2.46 Å) and 4 Si at 2.46 Å [cuboctahedron]", "Ni4": "8 Ni (6 at 2.46 and 2 at 2.47 Å), 2 V at 2.47 Å and 2 Si at 2.47 Å [cuboctahedron]", "Si": "12 Ni (4 at 2.44, 4 at 2.46 and 4 at 2.47 Å) [cuboctahedron]"}, "shortest_distances_of_other_pairs_Å": {"Si–Si": 3.41, "V–V": 3.48, "V–Si": 3.51}, "lowest_mixture_of_other_formulas": [{"formula": "Ni3Si", "space_group": "Pm-3m", "share_of_atoms": 0.667, "formation_energy_eV_per_atom": -0.437, "structure_is_from": "the Materials Project"}, {"formula": "VNi3", "space_group": "I4/mmm", "share_of_atoms": 0.333, "formation_energy_eV_per_atom": -0.223, "structure_is_from": "the Materials Project"}], "energy_above_that_mixture_meV_per_atom": 8}, "notes_on_the_results": {"notes": ["Another state ties with parallel spins, which are shown by convention.", "The relaxed crystal is itself among the listed phases, one from Alexandria.", "The magnetic order is undecided, since the lowest states are too close to rank with confidence. DFT often gives a metal weak moments that the real one lacks, so this one's may not be real."]}, "run_times": {"relaxation_and_ground_state": ["The learned potential PET-OMat, first guess at the structure, which DFT may not use (12 atoms): 9 s on 4 vCPUs (AMD EPYC).", "r²SCAN single point, 6 runs (12 atoms): from 12 s (384 k-points, light settings) to 23 s (512 k-points, spin-polarised, light settings) on 4 vCPUs (AMD EPYC), summing to 1.9 min.", "r²SCAN single point, 9 runs (spin-polarised): from 10 s (12 atoms, 768 k-points) to 78 s (48 atoms, 128 k-points, light settings) on 16 vCPUs, summing to 3.7 min.", "r²SCAN relaxation (12 atoms, 288 k-points, spin-polarised, 5 steps): 9 s on 16 vCPUs (Intel Xeon).", "r²SCAN single point with band energies (12 atoms, 768 k-points, bands at 164 k-points, spin-polarised): 20 s on 16 vCPUs (Intel Xeon).", "Together these used 75 vCPU-minutes."]}}